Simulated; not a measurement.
{"formula": "K2VTe3", "space_group": "P-1", "property": "band gap", "method": {"name": "HSE06, without phonons or spin–orbit coupling, but for the values that name the coupling", "program": "dft", "known_error": "In our tests on 44 magnetic insulators of 3d metals, HSE06 missed the measured gap, mostly an edge of absorption, by 0.7 eV on average, and was usually too wide."}, "notes": ["Whether the gap is direct is judged in the zone of the magnetic cell, which is twice as large as the crystal's primitive cell and folds its bands.", "HSE06 can open a false gap in a magnetic chalcogenide, pnictide or intermetallic compound of V, Cr, Fe, Co or Ni that is really a metal, or make a real gap far too wide: in one of our tests three times the measured one.", "That is with the moments along c, and is only an estimate, since a magnet's band edges may be other states in the two methods.", "The remaining notes are on the crystal's structure and ground state.", "r²SCAN+rVV10 can choose the wrong magnetic order, or give one to a crystal that really has none."], "caution": "The crystal's structure or ground state is in some doubt; see the notes after the results.", "structure": {"cell": {"a": 7.316, "b": 7.628, "c": 9.043, "alpha": 73.57, "beta": 70.87, "gamma": 69.73}, "sites": [["K", "2i", 0.0905, 0.1837, 0.1374], ["K", "2i", 0.3757, 0.5238, 0.3144], ["V", "2i", 0.3683, 0.0508, 0.6753], ["Te", "2i", 0.136, 0.3706, 0.7216], ["Te", "2i", 0.2763, 0.9169, 0.4842], ["Te", "2i", 0.3856, 0.8125, 0.9274]], "relaxed_in": "r²SCAN+rVV10", "starting_structure": "a calculated one from the Open Quantum Materials Database"}, "values": {"band_gap_eV": 1.4, "gap_type": "direct", "least_direct_gap_eV": 1.4, "band_gap_with_spin_orbit_eV": 1.38}, "ground_state": {"method": "r²SCAN+rVV10", "program": "dft", "energy_above_hull_meV_per_atom": 39, "band_gap_eV": 0.69, "band_gap_with_spin_orbit_eV": 0.67, "magnetic_order": "antiferromagnetic"}, "notes_on_the_results": {"notes": ["The gap with spin–orbit coupling is HSE06's, less the 0.02 eV that the coupling takes from the gap in r²SCAN+rVV10 on this structure.", "The remaining notes are on the crystal's structure and ground state.", "Against the structure on which the magnetic orders were first compared, the lowest one's relaxation strains the crystal by up to 1.5% and shifts atoms by up to 0.09 Å."]}, "run_times": {"this_property": ["HSE06 single point with band energies (24 atoms, 9 k-points, bands at 9 k-points, spin-polarised): 79 s on 32 vCPUs (AMD EPYC)."]}}